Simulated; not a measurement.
{"formula": "CaLa5Ag6", "space_group": "Cmmm", "property": "electric field gradients and quadrupole couplings", "method": {"name": "r²SCAN", "program": "dft", "known_error": "In our tests on 74 crystals, 83 quadrupole couplings of various elements lay typically 10% from the measured ones, and within 25% four times in five, though small ones can be far off."}, "notes": ["The gradients are for atoms at rest. Vzz is the tensor's principal value of largest size. A coupling is the size of eQVzz/h, for the isotope's tabulated quadrupole moment Q (Stone, IAEA, INDC(NDS)-0833, 2021). A site's number counts its element's sites in the structure's order."], "caution": "Some of these results are doubtful; see the notes after them.", "structure": {"cell": {"a": 5.379, "b": 16.127, "c": 7.565}, "sites": [["Ca", "2a", 0, 0, 0], ["La", "2d", 0, 0, 0.5], ["La", "4i", 0, 0.3367, 0], ["La", "4j", 0, 0.332, 0.5], ["Ag", "4l", 0, 0.5, 0.2533], ["Ag", "8n", 0, 0.1662, 0.2458]], "relaxed_in": "r²SCAN", "starting_structure": "a calculated one from the Alexandria database"}, "values": {"sites": {"Ca": {"Vzz_1e21_V_per_m2": null}, "La1": {"Vzz_1e21_V_per_m2": -2.7, "asymmetry": 0.91, "Vzz_axis": "along c", "isotope": "139La", "quadrupole_coupling_size_MHz": 13.5, "highest_NQR_line_MHz": 2.63}, "La2": {"Vzz_1e21_V_per_m2": 2.6, "asymmetry": 0.07, "Vzz_axis": "along c", "isotope": "139La", "quadrupole_coupling_size_MHz": 13.0, "highest_NQR_line_MHz": 2.78}, "La3": {"Vzz_1e21_V_per_m2": 0.71, "asymmetry": 0.76, "Vzz_axis": "along a", "isotope": "139La", "quadrupole_coupling_size_MHz": 3.53, "highest_NQR_line_MHz": 0.71}, "Ag1": {"Vzz_1e21_V_per_m2": -0.98, "asymmetry": 0.71}, "Ag2": {"Vzz_1e21_V_per_m2": 0.55, "asymmetry": 0.91}}}, "ground_state": {"method": "r²SCAN", "program": "dft", "energy_above_hull_meV_per_atom": 9, "magnetic_order": "none"}, "notes_on_the_results": {"notes": ["In 10²¹ V/m², Vzz comes out as −0.07 (asymmetry 0.64) at Ca. That isn't given as a value, since it changes much with the k-points.", "At La1, a coarser mesh of k-points changes the gradient by 5%.", "At La3, a coarser mesh of k-points changes the gradient by 7%.", "At Ag1 and Ag2, a coarser mesh of k-points may change the gradient by up to a quarter, or by 0.04 × 10²¹ V/m² where it is small.", "Where the asymmetry is near 1, Vzz's sign and axis say little."]}, "run_times": {"this_property": ["r²SCAN single point with electric field gradients, 2 runs (12 atoms): 14 s (270 k-points) and 24 s (560 k-points) on 16 vCPUs (AMD EPYC)."]}}